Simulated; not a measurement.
{"material": "amorphous SiO₂/largely crystalline HfO₂ with an oxide layer of 75% B and 25% Nb", "family": "dipole layers between amorphous silica and largely crystalline hafnia", "design": {"dopant": "Nb", "codopant": "B", "share": 75}, "added_cations_1e14_per_cm2": {"B": 5.44, "Nb": 1.81}, "method": "Learned potentials made this structure. NEP89 quenched the two films, and PET-MAD relaxed them, and then, with every mass set to 25 u, melted the middle of the stack at 5000 K, held it at 3200 K for 4.5 ps, cooled it to 1400 K in 9 ps and then to 100 K, and relaxed it. r²SCAN at 500 eV (PAW, Γ point, dipole correction) then relaxed it for up to 12 steps, towards 0.12 eV/Å. Atoms tagged 0 stayed where the potentials put them, and those tagged 2 moved as one body. The undoped stacks' and crystalline oxides' values were calculated beforehand in the DFT code, with the same PAW files. A threshold shift is the vacuum step of a blank, which is the same stack with a layer of HfO₂, less this stack's.", "check_against_measurements": "This method missed its check: for six elements, differences between mean shifts were 0.32 V off, where 0.25 was allowed and predicting no change gives 0.44. That supports a large change's direction, and not its size. The other quantities are unchecked. No measured shift was compared for B. No measured shift was compared for Nb.", "limits": "There is no silicon channel, gate metal or fixed charge, and the layer was put at the interface by hand. The potentials have no explicit long-range electrostatics. PET-MAD's energies favour large dipoles more than r²SCAN's do, so it probably exaggerates differences between layers. The slab's free faces can set its gap. The melt's height is fixed by an assumed volume for each oxide, which the added thickness mostly repeats.", "note": "This is one small glass. Its step scatters from glass to glass by 0.6 to 1.2 V, depending on the layer, so only the mean of many is a prediction. A state's shares are as the DFT code divides it among the atoms, and another division would give other shares.", "zero_of_the_shifts": "The blank only adds HfO₂ to HfO₂, which should shift nothing, yet its vacuum step lies 0.26 ± 0.05 V from that of the stack with no layer, for an unknown cause. So the zero of these shifts is unsure by about that much, and those from the blank were mostly more negative than the measured ones. This layer's mean shift is negative from the blank and positive from the stack with no layer, so the calculation doesn't show which way it moves a threshold.", "threshold_shift_of_all_cells_V": {"mean": -0.099, "standard_error": 0.079, "cells": 126, "mean_from_the_stack_with_no_layer": 0.168}, "r2SCAN": {"vacuum_step_hafnia_less_silica_eV": -1.076, "slab_gap_eV": 3.533, "highest_filled_state_shares": {"O": 0.95, "Si": 0.0, "Hf": 0.05, "Nb": 0.0, "B": 0.0}, "lowest_empty_state_shares": {"O": 0.33, "Si": 0.02, "Hf": 0.03, "Nb": 0.6, "B": 0.02}, "threshold_shift_V": -0.923, "largest_force_left_eV_per_angstrom": 0.101, "dopants": {"B": {"effective_coordination_number": 3.09, "oxygen_bond_angstrom": 1.387, "share_of_its_oxygens_on_Si": 0.06, "share_of_its_oxygens_on_Hf": 0.76}, "Nb": {"effective_coordination_number": 4.42, "oxygen_bond_angstrom": 1.895, "share_of_its_oxygens_on_Si": 0.4, "share_of_its_oxygens_on_Hf": 0.4}}, "Si_O_Si_bridges": 45, "oxygens_on_one_Si": 6, "O_O_bonds": 0}, "HSE06_on_that_structure": {"vacuum_step_hafnia_less_silica_eV": -1.157, "slab_gap_eV": 4.631}, "structure_from_the_learned_potentials": {"cell_angstrom": [10.5, 10.5, 29.0], "elements": "O O O O Si O O Si O O O Si O O Si O O Si O O O O O O O O O O Si O Si O Si O O Si O Si O O O O Si O Si O O Si O O Si Si Si O O Si O O O O O Si Si O Si Si O Si Si Si O O O O O O O O O O O Hf Hf O Hf Hf O O O O O O O O O O O O O Hf O Hf O Hf O O O Hf O O O O Hf O O O O O Hf O Hf O Hf Hf Hf Hf Hf Hf Hf Hf O O O Hf Hf O O Hf O O O Hf O Hf O O O Nb O O O B B Nb B O O O B O O B B O O O", "tags": "1011110101001111001100110100100110001000100101010101011100000001010010011121111122212121112221212222221212111222111122121121111121221222222211121111111111111111111111", "positions_angstrom": [[0.713, 1.845, 9.943], [8.316, 8.392, 5.497], [4.151, 3.895, 11.712], [1.154, 0.156, 12.296], [1.996, 1.083, 13.358], [8.469, 4.325, 12.73], [6.318, 6.711, 5.318], [4.449, 2.297, 11.673], [1.421, 1.264, 5.572], [6.634, 0.343, 10.362], [6.534, 1.057, 5.997], [5.37, 5.598, 6.01], [4.608, 9.259, 10.355], [4.469, 5.066, 9.517], [9.072, 7.576, 10.886], [0.206, 3.211, 11.989], [9.181, 1.003, 5.638], [1.27, 0.757, 8.869], [7.13, 0.126, 13.108], [8.72, 1.551, 11.388], [0.269, 9.429, 5.773], [5.67, 9.144, 5.805], [8.243, 7.006, 12.164], [3.245, 7.385, 9.218], [2.613, 5.385, 7.613], [6.418, 5.224, 11.414], [7.86, 4.992, 8.174], [8.038, 2.604, 7.355], [4.84, 5.225, 11.074], [3.978, 0.631, 5.773], [2.709, 4.539, 6.229], [9.405, 6.238, 10.032], [3.678, 7.975, 10.678], [3.137, 3.019, 6.526], [5.168, 0.045, 8.07], [8.206, 8.943, 8.397], [1.328, 9.891, 9.734], [0.126, 0.5, 6.156], [1.202, 4.577, 5.637], [2.591, 0.856, 7.942], [3.371, 1.643, 12.698], [9.595, 8.329, 7.818], [6.825, 8.054, 6.079], [4.31, 6.713, 11.518], [2.78, 1.459, 6.441], [4.296, 1.449, 10.262], [8.992, 4.563, 5.835], [7.488, 5.607, 12.567], [10.44, 6.802, 5.844], [6.028, 2.161, 12.09], [10.389, 5.257, 6.317], [1.147, 9.383, 11.273], [3.793, 6.082, 8.454], [10.344, 8.43, 11.425], [9.25, 3.584, 9.84], [7.187, 1.05, 11.728], [3.939, 5.173, 5.341], [8.042, 10.459, 7.832], [7.034, 8.044, 7.708], [0.086, 0.824, 7.768], [4.993, 6.322, 7.41], [9.786, 8.22, 6.203], [7.77, 4.099, 6.825], [8.22, 8.642, 9.983], [9.235, 4.966, 9.044], [5.15, 0.148, 9.705], [6.305, 4.276, 6.166], [5.329, 0.082, 6.447], [9.958, 2.483, 10.767], [7.97, 1.132, 6.72], [10.423, 5.112, 7.952], [2.43, 8.451, 11.566], [4.78, 1.163, 17.75], [9.838, 3.495, 20.064], [5.852, 7.036, 23.628], [6.851, 5.829, 14.024], [4.754, 3.551, 20.021], [1.891, 2.229, 16.935], [8.631, 8.815, 18.75], [5.206, 8.706, 13.631], [8.614, 1.785, 21.865], [1.894, 8.782, 23.254], [4.48, 0.033, 22.155], [3.242, 7.402, 18.022], [9.728, 3.535, 22.155], [6.14, 5.134, 19.419], [5.892, 5.28, 21.672], [7.376, 6.794, 19.724], [0.333, 8.23, 17.621], [7.099, 5.926, 17.434], [8.294, 7.031, 23.68], [3.042, 0.033, 23.678], [3.365, 5.283, 21.866], [9.528, 1.869, 17.581], [0.601, 7.035, 23.626], [8.932, 6.866, 15.871], [5.852, 3.532, 23.63], [0.644, 8.781, 21.669], [3.042, 3.532, 23.682], [1.894, 5.282, 23.254], [8.293, 0.032, 23.678], [7.146, 8.782, 23.255], [4.697, 6.997, 15.31], [1.894, 1.781, 23.254], [2.218, 4.408, 18.966], [0.642, 5.283, 21.668], [9.887, 0.202, 20.061], [0.325, 9.031, 19.536], [10.075, 5.364, 17.903], [3.365, 1.784, 21.866], [8.616, 8.782, 21.865], [8.614, 5.284, 21.864], [8.86, 6.885, 18.136], [4.298, 9.815, 15.859], [0.764, 7.138, 15.371], [10.217, 7.006, 19.953], [8.293, 3.534, 23.682], [5.892, 1.775, 21.672], [3.097, 3.742, 17.323], [0.642, 1.774, 21.67], [0.262, 1.555, 16.088], [7.25, 0.52, 19.54], [7.145, 1.781, 23.256], [3.859, 9.728, 18.16], [6.82, 6.796, 15.69], [0.516, 5.018, 19.557], [8.838, 1.862, 19.343], [2.608, 6.944, 16.094], [4.479, 3.534, 22.158], [5.633, 1.785, 19.586], [3.042, 7.032, 23.68], [5.893, 8.781, 21.672], [4.612, 0.021, 19.998], [9.73, 0.034, 22.153], [7.145, 5.283, 23.256], [3.365, 8.783, 21.865], [0.602, 3.535, 23.624], [4.48, 7.035, 22.155], [5.852, 0.034, 23.628], [0.601, 0.033, 23.626], [5.598, 8.742, 18.233], [6.864, 8.909, 19.672], [7.161, 3.225, 19.213], [9.73, 7.034, 22.153], [4.576, 5.423, 18.059], [10.208, 5.197, 14.655], [2.103, 9.712, 19.125], [9.937, 3.614, 13.708], [1.067, 2.199, 14.124], [0.03, 10.095, 16.108], [2.19, 9.179, 16.497], [4.362, 7.978, 14.393], [4.081, 6.546, 18.706], [6.126, 10.087, 14.677], [10.129, 6.419, 15.326], [6.042, 1.203, 15.676], [7.054, 8.849, 15.61], [2.403, 0.185, 14.625], [2.979, 9.625, 15.292], [2.511, 5.035, 16.023], [4.605, 6.747, 19.95], [0.755, 9.13, 16.681], [5.227, 1.846, 16.585], [3.014, 8.309, 14.465], [4.863, 3.121, 16.497], [9.229, 2.468, 14.917]]}, "structure_after_r2SCAN": {"cell_angstrom": [10.5, 10.5, 29.0], "elements": "O O O O Si O O Si O O O Si O O Si O O Si O O O O O O O O O O Si O Si O Si O O Si O Si O O O O Si O Si O O Si O O Si Si Si O O Si O O O O O Si Si O Si Si O Si Si Si O O O O O O O O O O O Hf Hf O Hf Hf O O O O O O O O O O O O O Hf O Hf O Hf O O O Hf O O O O Hf O O O O O Hf O Hf O Hf Hf Hf Hf Hf Hf Hf Hf O O O Hf Hf O O Hf O O O Hf O Hf O O O Nb O O O B B Nb B O O O B O O B B O O O", "tags": "1011110101001111001100110100100110001000100101010101011100000001010010011121111122212121112221212222221212111222111122121121111121221222222211121111111111111111111111", "positions_angstrom": [[0.794, 1.893, 9.908], [8.316, 8.392, 5.497], [4.255, 3.917, 11.72], [1.272, 0.154, 12.29], [2.161, 1.091, 13.303], [8.564, 4.303, 12.721], [6.318, 6.711, 5.318], [4.582, 2.329, 11.63], [1.421, 1.264, 5.572], [6.702, 0.339, 10.308], [6.534, 1.057, 5.997], [5.37, 5.598, 6.01], [4.621, 9.307, 10.358], [4.494, 5.086, 9.524], [9.109, 7.581, 10.884], [0.301, 3.256, 11.925], [9.181, 1.003, 5.638], [1.27, 0.757, 8.869], [7.346, 0.14, 13.001], [8.838, 1.535, 11.304], [0.269, 9.429, 5.773], [5.67, 9.144, 5.805], [8.321, 6.998, 12.176], [3.279, 7.398, 9.213], [2.613, 5.385, 7.613], [6.497, 5.244, 11.414], [7.86, 4.992, 8.174], [8.038, 2.604, 7.355], [4.92, 5.255, 11.068], [3.978, 0.631, 5.773], [2.709, 4.539, 6.229], [9.423, 6.242, 10.024], [3.729, 7.991, 10.665], [3.137, 3.019, 6.526], [5.168, 0.045, 8.07], [8.206, 8.943, 8.397], [1.326, 9.899, 9.737], [0.126, 0.5, 6.156], [1.202, 4.577, 5.637], [2.591, 0.856, 7.942], [3.543, 1.61, 12.641], [9.595, 8.329, 7.818], [6.825, 8.054, 6.079], [4.397, 6.748, 11.502], [2.78, 1.459, 6.441], [4.397, 1.514, 10.208], [8.992, 4.563, 5.835], [7.584, 5.588, 12.572], [10.44, 6.802, 5.844], [6.165, 2.179, 12.02], [10.389, 5.257, 6.317], [1.194, 9.378, 11.274], [3.793, 6.082, 8.454], [10.375, 8.448, 11.419], [9.27, 3.583, 9.817], [7.306, 1.059, 11.642], [3.939, 5.173, 5.341], [8.042, 10.459, 7.832], [7.034, 8.044, 7.708], [0.086, 0.824, 7.768], [4.993, 6.322, 7.41], [9.786, 8.22, 6.203], [7.77, 4.099, 6.825], [8.237, 8.632, 9.983], [9.235, 4.966, 9.044], [5.198, 0.173, 9.692], [6.305, 4.276, 6.166], [5.329, 0.082, 6.447], [10.038, 2.517, 10.728], [7.97, 1.132, 6.72], [10.423, 5.112, 7.952], [2.461, 8.423, 11.544], [5.154, 1.139, 17.673], [10.266, 3.45, 19.972], [6.301, 6.993, 23.53], [6.987, 5.806, 14.045], [5.164, 3.518, 19.917], [2.184, 2.319, 16.829], [9.043, 8.784, 18.651], [5.463, 8.742, 13.537], [9.064, 1.741, 21.768], [2.344, 8.738, 23.156], [4.93, -0.01, 22.057], [3.661, 7.412, 17.92], [10.177, 3.491, 22.057], [6.546, 5.101, 19.316], [6.342, 5.236, 21.574], [7.779, 6.773, 19.631], [0.77, 8.146, 17.531], [7.449, 5.899, 17.366], [8.743, 6.987, 23.583], [3.491, -0.011, 23.581], [3.815, 5.24, 21.769], [9.899, 1.877, 17.524], [1.05, 6.991, 23.528], [9.208, 6.896, 15.787], [6.301, 3.489, 23.532], [1.093, 8.737, 21.572], [3.491, 3.489, 23.584], [2.343, 5.239, 23.156], [8.742, -0.012, 23.581], [7.596, 8.738, 23.158], [4.94, 7.084, 15.256], [2.344, 1.737, 23.157], [2.622, 4.49, 18.872], [1.092, 5.24, 21.57], [10.315, 0.161, 19.961], [0.738, 8.986, 19.454], [10.442, 5.328, 17.797], [3.814, 1.74, 21.768], [9.066, 8.738, 21.768], [9.063, 5.24, 21.766], [9.244, 6.858, 18.023], [4.592, 9.914, 15.699], [1.035, 7.189, 15.21], [10.63, 6.968, 19.857], [8.742, 3.491, 23.584], [6.342, 1.731, 21.575], [3.439, 3.793, 17.212], [1.091, 1.73, 21.572], [0.577, 1.575, 16.006], [7.658, 0.477, 19.449], [7.594, 1.737, 23.159], [4.263, 9.689, 18.084], [7.062, 6.821, 15.678], [0.892, 5.001, 19.458], [9.244, 1.823, 19.286], [2.859, 7.003, 16.015], [4.929, 3.49, 22.061], [6.045, 1.754, 19.492], [3.491, 6.989, 23.582], [6.342, 8.737, 21.574], [5.059, -0.056, 19.894], [10.18, -0.01, 22.055], [7.594, 5.239, 23.159], [3.814, 8.739, 21.767], [1.051, 3.491, 23.526], [4.929, 6.991, 22.058], [6.302, -0.01, 23.53], [1.05, -0.011, 23.528], [6.028, 8.711, 18.077], [7.263, 8.881, 19.558], [7.561, 3.184, 19.128], [10.18, 6.99, 22.055], [4.959, 5.4, 17.956], [10.439, 5.273, 14.495], [2.509, 9.682, 19.048], [10.089, 3.651, 13.666], [1.26, 2.247, 14.02], [0.326, 10.107, 16.16], [2.531, 9.227, 16.437], [4.612, 8.04, 14.31], [4.486, 6.534, 18.596], [6.408, 10.1, 14.595], [10.392, 6.486, 15.186], [6.423, 1.198, 15.627], [7.367, 8.855, 15.481], [2.568, 0.238, 14.604], [3.243, 9.682, 15.208], [2.853, 5.099, 15.926], [5.026, 6.736, 19.838], [1.105, 9.147, 16.647], [5.573, 1.832, 16.508], [3.267, 8.385, 14.374], [5.175, 3.094, 16.397], [9.478, 2.526, 14.934]]}, "run_times": ["melt and quench of 2 cells with the learned potential PET-MAD, 64 runs (166 atoms): 2,622 to 7,358 s each on 4 vCPUs (AMD EPYC, Intel Xeon).", "r²SCAN relaxation, 128 runs (166 atoms): 108 to 1,376 s each on 16 vCPUs (AMD EPYC, Intel Xeon).", "HSE06 single point, 4 runs (166 atoms): 600 to 848 s each on 16 vCPUs (AMD EPYC, Intel Xeon)."]}